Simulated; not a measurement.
{"material": "amorphous GeSb₂Te₄", "nominal_atomic_percent": {"Ge": 14.29, "Sb": 28.57, "Te": 57.14}, "how_its_cells_were_made": "A learned potential (a NEP) cooled 6 melts of about 98 atoms (starting temperature 1200 K) at 0.7 to 6.3 K/ps, under 0.3 GPa, and another, PET-MAD, annealed them. VASP, in r²SCAN+rVV10 without spin, then relaxed each glass's atoms and volume at 0 K. The melts were cooled under a load, which was chosen to bring six trial glasses near their measured densities. So fast a quench leaves more disorder than a real glass has, and the composition may really crystallise or unmix.", "cell": "Number 4 of 6. One cell's values scatter about the glass's.", "atoms_in_the_cell": {"Ge": 14, "Sb": 28, "Te": 56}, "structure": {"method": "A learned potential's quench, last relaxed in r²SCAN+rVV10 by our DFT code.", "cubic_cell_side_angstrom": 14.88, "positions_angstrom": {"Ge": [[13.8, 13.28, 8.15], [10.24, 11.51, 13.79], [9.89, 14.86, 1.06], [5.0, 3.55, 3.88], [0.07, 9.57, 3.65], [9.18, 14.22, 8.54], [9.07, 9.28, 4.97], [0.96, 5.06, 9.26], [14.82, 8.62, 7.45], [7.5, 12.85, 11.74], [1.15, 14.25, 10.79], [11.41, 8.82, 11.22], [2.19, 0.91, 2.01], [11.28, 0.29, 12.29]], "Sb": [[0.88, 4.22, 6.64], [0.55, 10.69, 10.95], [2.02, 9.43, 0.21], [6.5, 12.79, 4.45], [7.76, 3.14, 3.35], [5.31, 0.8, 7.3], [12.11, 12.13, 4.17], [2.99, 7.44, 3.95], [13.06, 1.46, 5.17], [6.56, 9.95, 0.33], [11.82, 7.97, 2.93], [4.23, 3.93, 12.07], [13.17, 4.52, 2.22], [3.7, 9.7, 5.68], [7.49, 8.68, 10.51], [5.99, 2.12, 14.71], [13.38, 2.06, 0.58], [9.53, 6.36, 8.48], [9.89, 3.72, 14.5], [13.3, 6.69, 13.82], [4.0, 8.05, 11.52], [0.29, 3.04, 11.02], [7.55, 2.43, 10.95], [12.0, 6.18, 6.84], [8.9, 3.02, 7.09], [3.21, 6.76, 0.49], [7.8, 11.17, 6.47], [1.23, 13.64, 4.55]], "Te": [[9.24, 8.94, 2.4], [0.46, 0.54, 6.69], [7.65, 12.55, 14.49], [13.02, 3.51, 7.58], [6.21, 14.76, 10.37], [10.87, 6.56, 0.34], [13.04, 10.56, 1.92], [12.45, 2.97, 12.97], [11.33, 5.89, 10.85], [11.57, 9.25, 5.72], [13.6, 0.25, 10.22], [0.02, 6.75, 1.35], [13.76, 14.26, 3.05], [9.62, 12.97, 2.98], [0.04, 11.33, 5.8], [3.93, 1.41, 4.91], [14.22, 7.12, 9.65], [7.94, 0.43, 6.17], [12.05, 13.82, 14.52], [1.57, 7.26, 12.67], [10.05, 12.53, 11.19], [7.58, 4.81, 1.12], [3.86, 5.28, 5.55], [1.93, 12.46, 9.1], [4.24, 10.48, 13.6], [3.63, 5.57, 9.78], [5.42, 6.37, 13.37], [10.42, 5.53, 4.54], [10.0, 1.85, 9.55], [6.52, 3.84, 8.11], [1.64, 4.23, 13.4], [8.07, 6.87, 5.63], [13.17, 9.44, 13.28], [6.09, 8.97, 7.12], [2.22, 10.82, 2.69], [2.53, 8.66, 8.1], [8.92, 5.09, 12.09], [9.07, 8.94, 12.83], [8.67, 1.12, 13.36], [11.39, 13.9, 6.93], [3.65, 13.72, 1.12], [3.69, 3.23, 1.55], [4.55, 14.78, 13.63], [5.96, 10.31, 3.19], [0.09, 6.68, 5.48], [9.63, 9.2, 8.7], [2.63, 1.58, 10.33], [1.18, 1.44, 14.37], [4.57, 12.97, 6.61], [6.86, 0.75, 2.14], [0.18, 3.08, 3.74], [6.07, 11.11, 10.4], [10.82, 2.18, 2.42], [0.95, 12.76, 12.92], [12.93, 11.04, 9.73], [5.37, 7.19, 2.39]]}}, "density": {"method": "The volume that VASP's r²SCAN+rVV10 gave after the learned potential's quench.", "known_error": "It was about 4% under the measured density in 32 chalcogenide glasses and films.", "g_per_cm3": 5.83}, "thermal_conductivity": {"method": "Calculated by the harmonic theory of Allen and Feldman, in r²SCAN+rVV10 without spin, by our plane-wave PAW DFT code. That relaxed the cell's atoms again at its volume, to 0.003 eV/Å, and found its force constants by perturbation theory, at 300 eV and Γ. They were interpolated to 4×4×4 wavevectors. The long-ranged forces of the Born charges are left out in this cell, where the filled and empty levels at that k-point, which may be a defect's, lie within 0.5 eV, and the levels there are smeared by 0.05 eV. A mode's diffusivity sums its couplings to the others by the heat flux, and we gave that sum's delta function a Gaussian's standard deviation of 0.28 meV, which is four spacings of the lower half of the modes. The modes have Bose–Einstein statistics, and the structure is frozen at every temperature. Anharmonicity, the long free paths of sound waves, any electrons' heat and a film's interfaces are left out.", "known_error": "It usually reads low, and it failed its check on changes. For about 35 chalcogenide glasses and films at room temperature, it gave a median of about 0.75 of the measured value, and 0.6 to 1.15 for eight in ten. Most bulk selenides read about 0.7, as did Ge₂Sb₂Te₅, the best-measured film, while one laboratory's films and two Te-rich glasses mostly read high. It followed the changes among bulk Ge–Ga–Se glasses, but among like tellurides it did worse than assuming none. Other temperatures are unchecked, and many such glasses soften or crystallise below 600 K.", "at_300_k_w_per_m_k": 0.157, "along_x_y_and_z_at_300_k_w_per_m_k": [0.149, 0.161, 0.16], "by_temperature_w_per_m_k": {"100 K": 0.147, "150 K": 0.153, "200 K": 0.155, "250 K": 0.156, "300 K": 0.157, "400 K": 0.157, "500 K": 0.157, "600 K": 0.158}}, "notes_on_the_results": {"remarks": ["5 of the 6 melts showed Bragg peaks at first, and ended amorphous only when cooled again, faster."]}, "run_times": ["r²SCAN+rVV10 relaxation, perturbation theory and Allen–Feldman sums in our DFT code (98 atoms): 1,053 s on 16 vCPUs (AMD EPYC)."]}